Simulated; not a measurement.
{"property": "formation energy and charge levels of a defect in a 2D semiconductor or insulator", "host": "monolayer MoS₂ (2H) under 4% biaxial tension", "formula": "MoS2", "defect": "an interstitial of Ni inside the layer", "symbol": "Ni_i", "series": ["Interstitials in monolayer MoS₂ under 4% biaxial tension, with what is put in changing", "Ni_i in monolayer MoS₂, with the biaxial strain changing"], "method": "Plane-wave PAW DFT in our DFT code, on a free-standing monolayer that repeats only in its plane, with no symmetry and no vibrations. r²SCAN+rVV10 made 112 rough relaxations in a cell of 48 sites at one k-point, from different sites, remade bonds, random moves and net spins, and from the lowest neutral shapes among 120 relaxations in a learned potential. The search had no starts from the learned potential PET-MAD. In 3,051 other cases its starts gave a neutral form over 0.1 eV (4% of a typical gap) below the other first starts' in 1.0%, and such a form of another defect in 2.4%. That test covered only neutral states. r²SCAN+rVV10 relaxed the lowest few at each charge in the main cell of 108 sites at Γ, and HSE06, which has no dispersion here, relaxed the lowest few of those, and each charge's shape at the next. r²SCAN+rVV10 also tried HSE06's lowest. rev-vdW-DF2 relaxed only r²SCAN+rVV10's lowest, or failing that HSE06's. Each of these three functionals has its own lattice, which is strained and held. Forces were brought under 0.025 eV/Å. The charges from −2 to +2 were tried. The screened hybrid is a single point on HSE06's structure. It is r²SCAN with a share of exact exchange that follows the sheet's calculated screening, from 5% at short range to 100% at long range. Spin–orbit coupling is only in the values that name it, which are single points with any moment along the normal. Each listed charge's lowest state in the main cell was tested by our DFT code's search for lower electronic states. A charged cell is corrected to a lone defect by our own form of the dielectric-slab correction (after Komsa and others, Phys. Rev. X 4, 031044), with r²SCAN+rVV10's static polarisabilities and the far atoms' potentials.", "lab_check_and_known_error": "This kind missed its lab check for levels, sites and ionisation energies, and passed it for the type of doping. The levels were measured by tunnelling in Mo and W dichalcogenides on substrates, while these sheets are free, and are themselves uncertain by 0.1 to 0.35 eV. With spin–orbit shifts added, HSE06's one-electron levels missed 21 measured depths by 0.30 eV on average (14% of the gap, against a mark of 10%), mostly by being shallower, and ordered 87% of clearly different pairs rightly. Its charge transition levels missed 12 by 0.29 eV (15%), the screened hybrid's by 0.27 (14%), and both ordered only 55% rightly. HSE06 had the measured type of doping in 24 of 26 cases, and the site, shape or spin in 10 of 14, some of them measured on thicker crystals, and two hosts' ionisation energies missed by 3% on average. Before doubtful measurements were set aside those were 25 of 29, 10 of 15 and, for three hosts, 6%. No formation energy was checked against a measurement. In r²SCAN+rVV10, and mostly in Mo and W dichalcogenides, a cell about twice as large moved formation energies and levels by 0.02 eV on average (under 1% of the mean energy or gap), though a shallow carrier's can move by 0.2. In that functional VASP repeated 49 formation energies to 0.02 eV on average (0.7% of their mean size), and 99 levels to under 0.01 eV (0.3% of the gap). In 59 cases from across this kind, a search with three times the starts found an HSE06 state that was over 0.1 eV lower (4% of a typical gap) at 10 of 195 charges, by up to 0.85 eV, though at none in a Mo or W dichalcogenide.", "definitions": "A defect counts as named while its guests stay near their sites and no other atom leaves its own by most of a bond. Other defects of the same atoms, such as swaps, weren't searched in full. Charge transition levels are thermodynamic, between the lowest shapes and spins found at each charge, and include the weakly screened energy of charging a sheet in vacuum. Of the band gaps, only the screened hybrid's and G₀W₀'s have that energy too, so a level just beyond another method's edge (a negative depth) can be inside a free sheet's gap. The screened hybrid's depths can be a few tenths of an eV too large, as its gap is mostly wider than G₀W₀'s and lacks spin–orbit coupling. A substrate or a dielectric would narrow the gap, and make donors and acceptors shallower. A carrier spreads over the cell if its mean weight on the outer half of the atoms is over 60% of that on all. A charge that is only such a carrier isn't counted, and a method that doesn't hold a charge has no value for its levels. A defect that is positive at mid-gap acts as a donor, and one that is negative as an acceptor, while a neutral one may still be a deep trap. There two charges are given where a level lies within 0.1 eV, and a neutral defect's spread carrier counts as given up. The screening length is 2π times the in-plane polarisability. One-electron levels are Kohn–Sham eigenvalues above that method's valence band, aligned by the far atoms with no charge correction. They're among the ten bands on either side of the last filled one, less those that spread over the cell. Without spin or spin–orbit coupling each holds two electrons. HSE06's solid reservoirs have r²SCAN+rVV10's cells, which are scaled to its own minimum unless they hold layers, chains or molecules. In a limit that is rich in one of the host's elements, the monolayer sets the other's, and no further compound is considered. A method in which the monolayer is unstable against its elements has no such limits. Heights count from the bent sheet, and nearest atoms are in Å from the defect's middle, with z along the normal. Moments are Hirshfeld's. A small v is a vacancy.", "notes": ["The functionals differ over magnetic metals, and HSE06 suits them least, so formation energies from metallic Ni are less sure, though the levels don't rest on that. In HSE06, r²SCAN+rVV10 and rev-vdW-DF2 that metal has 0.9, 0.7 and 0.6 μB, and a cohesion of 3.4, 4.8 and 4.9 eV an atom.", "In HSE06 and r²SCAN+rVV10 neutral Ni_i is metastable, since the same atoms are lower as another defect, which is described at the end. No barrier between them was calculated, and no other neutral value is of that form.", "Ni_i(-1) has another spin within 0.05 eV in HSE06, so its spin is undecided.", "Ni_i(-1) has opposed moments in HSE06, which favours them, so it may be a broken-symmetry stand-in for the true spin state. Its largest moment is 0.9 μB there, and 0.6 in r²SCAN+rVV10.", "In HSE06 the level to the charge +2 lies well inside the valence band, and isn't listed.", "In r²SCAN+rVV10 the level to the charge -2 lies well inside the conduction band, and isn't listed.", "In HSE06 the charge +1 is stable over less than 0.15 eV, which is within the method's error.", "In HSE06 the charge -1 is stable over less than 0.15 eV, which is within the method's error."], "host_values": {"lattice_constants_Å": {"HSE06": [3.276], "r²SCAN+rVV10": [3.299], "rev-vdW-DF2": [3.297]}, "bonds_in_HSE06_Å": {"Mo–S": [2.42]}, "band_gap_eV": {"HSE06": 1.29, "screened hybrid": 1.76, "r²SCAN+rVV10": 0.88, "rev-vdW-DF2": 0.9, "r²SCAN+rVV10 with spin–orbit coupling": 0.88}, "valence_band_from_the_vacuum_eV": {"HSE06": -6.16, "screened hybrid": -6.36, "r²SCAN+rVV10": -5.9, "rev-vdW-DF2": -5.94, "r²SCAN+rVV10 with spin–orbit coupling": -5.9}, "static_screening_length_in_r²SCAN+rVV10_Å": 46.4, "formation_energy_eV_per_formula_unit": {"HSE06": -2.77, "r²SCAN+rVV10": -2.63, "rev-vdW-DF2": -2.54}}, "formation_energy_when_neutral_eV": {"caution": "Some of these results are doubtful; see the notes after them.", "from fcc Ni": {"HSE06": 3.24, "r²SCAN+rVV10": 3.51, "rev-vdW-DF2": 3.69}, "notes_on_the_results": {"caution": ["At the charge 0 the same atoms were 1.9 eV lower as another defect, in HSE06, which isn't counted."]}}, "energy_released_as_the_free_neutral_atom_joins_the_sheet_eV": {"HSE06": 0.13, "r²SCAN+rVV10": 1.34, "rev-vdW-DF2": 1.19}, "charge_with_the_Fermi_level_at_mid_gap": {"HSE06": "0", "screened hybrid": "0", "r²SCAN+rVV10": "0", "rev-vdW-DF2": "0"}, "charges_stable_within_the_gap": {"HSE06": [1, 0, -1], "screened hybrid": [1, 0, -1]}, "charge_transition_levels": [{"transition": "(+1/0)", "caution": "Some of these results are doubtful; see the notes after them.", "from_the_vacuum_eV": {"HSE06": -6.1, "screened hybrid": -5.96, "r²SCAN+rVV10": -5.94, "rev-vdW-DF2": -5.91, "r²SCAN+rVV10 with spin–orbit coupling": -5.94}, "above_the_valence_band_eV": {"HSE06": 0.05, "screened hybrid": 0.4, "r²SCAN+rVV10": -0.04, "rev-vdW-DF2": 0.03, "r²SCAN+rVV10 with spin–orbit coupling": -0.04}, "below_the_conduction_band_eV": {"HSE06": 1.23, "screened hybrid": 1.36, "r²SCAN+rVV10": 0.92, "rev-vdW-DF2": 0.87, "r²SCAN+rVV10 with spin–orbit coupling": 0.91}, "notes_on_the_results": {"caution": ["At the charge +1 the same atoms were 2.0 eV lower as another defect, in r²SCAN+rVV10's rough search, which isn't counted. At the charge 0 the same atoms were 1.9 eV lower as another defect, in HSE06, which isn't counted."]}}, {"transition": "(0/-1)", "caution": "Some of these results are doubtful; see the notes after them.", "from_the_vacuum_eV": {"HSE06": -4.97, "screened hybrid": -4.96, "r²SCAN+rVV10": -5.01, "rev-vdW-DF2": -5.11, "r²SCAN+rVV10 with spin–orbit coupling": -5.01}, "above_the_valence_band_eV": {"HSE06": 1.19, "screened hybrid": 1.4, "r²SCAN+rVV10": 0.89, "rev-vdW-DF2": 0.83, "r²SCAN+rVV10 with spin–orbit coupling": 0.89}, "below_the_conduction_band_eV": {"HSE06": 0.1, "screened hybrid": 0.35, "r²SCAN+rVV10": -0.01, "rev-vdW-DF2": 0.07, "r²SCAN+rVV10 with spin–orbit coupling": -0.01}, "notes_on_the_results": {"caution": ["At the charge 0 the same atoms were 1.9 eV lower as another defect, in HSE06, which isn't counted. At the charge -1 the same atoms were 1.7 eV lower as another defect, in r²SCAN+rVV10's rough search, which isn't counted."]}}], "agreement_of_the_methods": "HSE06, r²SCAN+rVV10 and rev-vdW-DF2 agree on the sign of the formation energy from the elements, and span 0.45 eV, or 12% of the largest. HSE06, screened hybrid, r²SCAN+rVV10 and rev-vdW-DF2 agree on its charge at mid-gap. From the vacuum, the 4 functionals' (+1/0) levels span 0.19 eV, or 15% of HSE06's gap. From the vacuum, the 4 functionals' (0/-1) levels span 0.15 eV, or 12% of HSE06's gap.", "states": [{"charge": 1, "method": "HSE06", "net_spin_μB": 1, "structure": "One Mo lies in the sheet's middle plane, in a hollow, with 6 S at 2.37 (×2), 2.50 (×2) and 2.52 (×2) Å, 1 Ni at 2.41 Å and 3 Mo at 2.49, 2.52 and 3.58 Å. One Ni lies 1.09 Å sideways from a site of Mo, with 4 S at 2.15 (×2) and 2.29 (×2) Å and 3 Mo at 2.41, 2.59 and 2.68 Å. From it, that site's other neighbours are 2 S at 3.70 Å.", "largest_moments_μB": ["Mo 0.53", "Mo 0.32", "Mo 0.31", "Mo -0.15", "Mo -0.08"], "Bader_charges_e": ["Mo +1.23", "Ni +0.33"], "one_electron_levels_in_the_gap_eV": {"HSE06": ["0.94: up, empty, 71% on Mo, 25% on S", "1.15: up, empty, 40% on S, 36% on Mo, 24% on Ni", "1.21: up, empty, 80% on Mo, 18% on S", "0.84: down, empty, 68% on Mo, 28% on S", "1.10: down, empty, 74% on Mo, 24% on S", "1.18: down, empty, 39% on S, 38% on Mo, 22% on Ni", "1.25: down, empty, 76% on Mo, 19% on S, 5% on Ni"], "r²SCAN+rVV10 with spin–orbit coupling": ["0.37: empty", "0.46 (×2): empty", "0.54: empty", "0.66: empty", "0.76: empty", "0.80: empty"]}, "charge_correction_eV": 0.72, "nearest_atoms": ["Mo -1.27 0.27 0.00", "Ni 1.13 0.09 0.00", "S 1.96 -1.27 1.44", "S 1.96 -1.27 -1.44", "S 0.24 1.59 1.49", "S 0.24 1.59 -1.49", "S -1.86 -1.43 1.54", "S -1.86 -1.43 -1.54", "Mo -3.58 -0.65 0.00", "Mo -1.41 2.79 0.00", "S -3.00 1.42 1.45", "S -3.00 1.41 -1.45", "Mo 3.68 -0.34 0.00", "Mo 1.93 2.65 0.00", "S 3.56 1.60 1.50", "S 3.56 1.60 -1.50", "Mo 1.85 -3.23 0.00", "Mo -1.64 -3.29 0.00"], "next_states_found": [{"higher_by_eV": {"HSE06": 0.08}, "net_spin_μB": 1, "structure": "One Mo lies in the sheet's middle plane, in a hollow, with 6 S at 2.39 (×2), 2.46 (×2) and 2.53 (×2) Å, 1 Ni at 2.44 Å and 3 Mo at 2.49, 2.51 and 3.55 Å. One Ni lies 1.03 Å sideways from a site of Mo, with 4 S at 2.23 (×2) and 2.42 (×2) Å and 4 Mo at 2.44, 2.57, 2.74 and 3.20 Å. From it, that site's other neighbours are 2 S at 3.66 Å."}]}, {"charge": 0, "method": "HSE06", "net_spin_μB": 2, "structure": "One Mo lies in the sheet's middle plane, in a hollow, with 6 S at 2.38 (×2), 2.46 (×2) and 2.54 (×2) Å, 1 Ni at 2.43 Å and 3 Mo at 2.49, 2.51 and 3.58 Å. One Ni lies 1.07 Å sideways from a site of Mo, with 4 S at 2.24 (×2) and 2.42 (×2) Å and 4 Mo at 2.43, 2.56, 2.71 and 3.28 Å. From it, that site's other neighbours are 2 S at 3.67 Å.", "largest_moments_μB": ["Ni 0.91", "Mo 0.57", "Mo 0.46", "Mo -0.20", "Mo -0.13", "S 0.11", "S 0.11"], "Bader_charges_e": ["Mo +1.23", "Ni +0.38"], "one_electron_levels_in_the_gap_eV": {"HSE06": ["0.04: up, filled, 66% on Mo, 29% on S, 5% on Ni", "1.14: up, empty, 76% on Mo, 22% on S", "1.12: down, empty, 69% on Mo, 27% on S", "1.21: down, empty, 74% on Mo, 23% on S"], "r²SCAN+rVV10 with spin–orbit coupling": ["0.10: filled", "0.13: filled", "0.63: empty", "0.73: empty", "0.78: empty", "0.86: empty"]}, "nearest_atoms": ["Mo -1.21 0.15 0.00", "Ni 1.21 -0.15 0.00", "S 2.13 -1.50 1.53", "S 2.13 -1.50 -1.53", "S -1.80 -1.56 1.54", "S -1.80 -1.56 -1.54", "S 0.23 1.48 1.50", "S 0.23 1.48 -1.50", "Mo -3.52 -0.79 0.00", "Mo -1.37 2.66 0.00", "S -2.96 1.28 1.45", "S -2.97 1.28 -1.45", "Mo 3.74 -0.55 0.00", "Mo 1.94 2.46 0.00", "S 3.58 1.41 1.49", "S 3.58 1.41 -1.49", "Mo 1.95 -3.34 0.00", "Mo -1.58 -3.41 0.00"], "next_states_found": [{"higher_by_eV": {"HSE06": 0.1}, "net_spin_μB": 0, "structure": "One Mo lies in the sheet's middle plane, in a hollow, with 6 S at 2.38 (×2), 2.46 (×2) and 2.54 (×2) Å, 1 Ni at 2.43 Å and 3 Mo at 2.50 (×2) and 3.59 Å. One Ni lies 1.09 Å sideways from a site of Mo, with 4 S at 2.25 (×2) and 2.40 (×2) Å and 4 Mo at 2.43, 2.56, 2.69 and 3.30 Å. From it, that site's other neighbours are 2 S at 3.67 Å. Its moments are opposed (a broken-symmetry state), so this isn't a true gap between multiplets."}, {"higher_by_eV": {"HSE06": 0.21}, "net_spin_μB": 0, "structure": "One Mo lies in the sheet's middle plane, in a hollow, with 6 S at 2.36 (×2), 2.51 (×2) and 2.54 (×2) Å, 1 Ni at 2.39 Å and 3 Mo at 2.49, 2.52 and 3.59 Å. One Ni lies 1.13 Å sideways from a site of Mo, with 4 S at 2.14 (×2) and 2.29 (×2) Å and 3 Mo at 2.39, 2.57 and 2.64 Å. From it, that site's other neighbours are 2 S at 3.70 Å."}]}, {"charge": -1, "method": "HSE06", "net_spin_μB": 1, "structure": "One Mo lies in the sheet's middle plane, in a hollow, with 6 S at 2.38 (×2), 2.47 (×2) and 2.55 (×2) Å, 1 Ni at 2.41 Å and 3 Mo at 2.50, 2.52 and 3.64 Å. One Ni lies 1.13 Å sideways from a site of Mo, with 4 S at 2.25 (×2) and 2.39 (×2) Å and 3 Mo at 2.41, 2.55 and 2.66 Å. From it, that site's other neighbours are 2 S at 3.67 Å.", "largest_moments_μB": ["Ni 0.88", "Mo -0.59", "Mo 0.44", "Mo 0.38", "Mo -0.20", "Mo -0.19", "Mo 0.09"], "Bader_charges_e": ["Mo +1.23", "Ni +0.38"], "one_electron_levels_in_the_gap_eV": {"HSE06": ["0.00: up, filled, 64% on Mo, 29% on S, 7% on Ni", "0.11: up, filled, 71% on S, 19% on Ni, 10% on Mo", "0.24: up, filled, 69% on Mo, 29% on S", "1.20: up, empty, 78% on Mo, 21% on S", "0.53: down, filled, 65% on Mo, 26% on S, 8% on Ni", "1.20: down, empty, 74% on Mo, 24% on S"], "r²SCAN+rVV10 with spin–orbit coupling": ["0.01: filled", "0.41 (×2): filled", "0.46: filled", "0.82 (×2): empty"]}, "charge_correction_eV": 0.68, "nearest_atoms": ["Mo -1.26 0.30 0.00", "Ni 1.14 0.08 0.00", "S 1.97 -1.37 1.50", "S 1.97 -1.37 -1.50", "S -1.83 -1.44 1.53", "S -1.83 -1.44 -1.53", "S 0.15 1.67 1.50", "S 0.15 1.67 -1.50", "Mo -3.57 -0.66 0.00", "Mo -1.46 2.81 0.00", "Mo 3.64 -0.42 0.00", "S -3.04 1.41 1.45", "S -3.04 1.41 -1.45", "Mo 1.87 2.64 0.00", "S 3.48 1.54 1.49", "S 3.48 1.54 -1.49", "Mo 1.86 -3.28 0.00", "Mo -1.66 -3.32 0.00"], "next_states_found": [{"higher_by_eV": {"HSE06": 0.01}, "net_spin_μB": 3, "structure": "One Mo lies in the sheet's middle plane, in a hollow, with 6 S at 2.39 (×2), 2.47 (×2) and 2.50 (×2) Å, 1 Ni at 2.43 Å and 3 Mo at 2.52 (×2) and 3.63 Å. One Ni lies 1.09 Å sideways from a site of Mo, with 4 S at 2.25 (×2) and 2.41 (×2) Å and 4 Mo at 2.43, 2.56, 2.69 and 3.33 Å. From it, that site's other neighbours are 2 S at 3.68 Å."}, {"higher_by_eV": {"HSE06": 0.35}, "net_spin_μB": 3, "structure": "One Mo lies 0.59 Å along the normal and 1.18 Å sideways from a site of Mo, with 1 Ni at 2.36 Å, 6 S at 2.37 (×2), 2.53 (×2), 2.65 and 3.01 Å and 4 Mo at 2.66 (×2) and 3.69 (×2) Å. From it, that site's other neighbours are 1 S at 4.48 Å. One Ni lies 0.78 Å along the normal and 0.68 Å sideways from a site of Mo, with 4 S at 2.12, 2.23 and 2.39 (×2) Å and 3 Mo at 2.36 and 2.88 (×2) Å. The sheet bends by 0.2 Å across the cell."}]}], "lowest_neutral_shapes_of_the_search": [{"method": "r²SCAN+rVV10, roughly, in the small cell", "above_the_lowest_eV": 0.0, "net_spin_μB": 0, "structure": "One Mo lies in the sheet's middle plane, in a hollow, with 1 Ni at 2.35 Å, 6 S at 2.37 (×2), 2.51 (×2) and 2.57 (×2) Å and 3 Mo at 2.48, 2.53 and 3.61 Å. One Ni lies 1.12 Å sideways from a site of Mo, with 4 S at 2.14 (×2) and 2.29 (×2) Å and 3 Mo at 2.35, 2.56 and 2.63 Å. From it, that site's other neighbours are 2 S at 3.65 Å."}, {"method": "r²SCAN+rVV10, roughly, in the small cell", "above_the_lowest_eV": 0.15, "net_spin_μB": 0, "structure": "One Mo lies 0.68 Å along the normal and 0.85 Å sideways from a site of Mo, with 1 Ni at 2.20 Å, 6 S at 2.32 (×2), 2.61 (×2), 2.63 and 3.04 Å and 4 Mo at 2.80 (×2) and 3.54 (×2) Å. From it, that site's other neighbours are 1 S at 4.28 Å. One Ni lies 0.85 Å along the normal and 0.68 Å sideways from a site of Mo, with 4 S at 2.11, 2.31 and 2.33 (×2) Å and 3 Mo at 2.20 and 2.87 (×2) Å. The sheet bends by 0.2 Å across the cell."}, {"method": "r²SCAN+rVV10, roughly, in the small cell", "above_the_lowest_eV": 0.27, "net_spin_μB": 2, "structure": "One Mo lies 0.23 Å from the sheet's middle plane, in a hollow, with 1 Ni at 2.33 Å, 6 S at 2.42 (×2), 2.46 (×2), 2.62 and 2.64 Å and 2 Mo at 2.51 Å. One Ni lies 0.70 Å along the normal and 0.62 Å sideways from a site of Mo, with 4 S at 2.14, 2.20, 2.42 and 2.46 Å and 3 Mo at 2.33 and 2.88 (×2) Å. From it, that site's other neighbours are 2 S at 3.54 and 3.56 Å. The sheet bends by 0.2 Å across the cell."}, {"method": "r²SCAN+rVV10, roughly, in the small cell", "above_the_lowest_eV": 0.57, "net_spin_μB": 4, "structure": "One Mo lies 0.66 Å along the normal and 1.02 Å sideways from a site of Mo, with 6 S at 2.36 (×2), 2.59 (×2), 2.63 and 2.78 Å, 1 Ni at 2.39 Å and 4 Mo at 2.73 (×2), 3.64 and 3.66 Å. From it, that site's other neighbours are 1 S at 4.37 Å. One Ni lies 1.09 Å along the normal and 0.52 Å sideways from a site of Mo, with 4 S at 2.10, 2.24, 2.28 and 2.33 Å and 3 Mo at 2.39, 3.04 and 3.11 Å. The sheet bends by 0.2 Å across the cell."}], "the_same_neutral_atoms_as_another_defect": {"lower_by_eV": {"HSE06": 1.91, "r²SCAN+rVV10": 2.09}, "method": "HSE06", "net_spin_μB": 0, "structure": "One Ni lies 0.94 Å beyond the sheet's outer plane of atoms, in line with a site of Mo along the normal, with 3 S at 2.14 Å and 1 Mo at 2.48 Å."}, "run_times": ["r²SCAN+rVV10 single point in our DFT code (48 atoms): 20 s on 4 vCPUs (AMD EPYC).", "r²SCAN+rVV10 rough relaxations of the search, up to eight in turn, in our DFT code, 22 runs (49 atoms): 69 to 1,993 s each on 4 vCPUs (AMD EPYC 9755).", "relaxations with a learned potential, and not DFT (49 atoms): 6 s on one shared H100.", "r²SCAN+rVV10 single point in our DFT code, 6 runs (108 to 109 atoms): 23 to 174 s each on 16 vCPUs (AMD EPYC, AMD EPYC 9755).", "r²SCAN+rVV10 relaxation in our DFT code, 23 runs (109 atoms): 70 to 430 s each on 16 vCPUs (AMD EPYC 9755, Intel Xeon Platinum 8488C).", "HSE06 single point in our DFT code (108 atoms): 11 s on one H200.", "HSE06 relaxation in our DFT code, 16 runs (109 atoms): 13 to 52 s each on one H100.", "r²SCAN+rVV10 search for a lower electronic state in our DFT code, 6 runs (109 atoms): 455 to 846 s each on 16 vCPUs (AMD EPYC 9755).", "HSE06 search for a lower electronic state in our DFT code, 5 runs (109 atoms): 48 to 103 s each on one H100.", "screened hybrid single point in our DFT code (108 atoms): 22 s on one H200.", "screened hybrid single point with a search for a lower electronic state in our DFT code, 4 runs (109 atoms): 35 to 139 s each on one H100.", "rev-vdW-DF2 single point in our DFT code (108 atoms): 31 s on 16 vCPUs (AMD EPYC).", "rev-vdW-DF2 relaxation with a search for a lower electronic state in our DFT code, 4 runs (109 atoms): 121 to 300 s each on 16 vCPUs (AMD EPYC 9755).", "r²SCAN+rVV10 spin–orbit single point in our DFT code (108 atoms): 16 s on one H200.", "r²SCAN+rVV10 spin–orbit single point with a search for a lower electronic state in our DFT code, 4 runs (109 atoms): 21 to 42 s each on one H100."]}